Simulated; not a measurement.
{"formula": "Rb4SnGeSe6", "space_group": "P1", "property": "orbital make-up of the electronic states", "method": {"name": "r²SCAN+rVV10, with Löwdin's projections of the states", "program": "our DFT code", "known_error": "In our tests on 61 crystals, our DFT code and VASP agreed within 0.05 eV on a centre and 1 point on a share nine times in ten, but another choice of orbitals often changes a share by 10 to 60% of itself, and typically moves a centre by 0.1 eV, or by 0.3 for an early metal's d and 0.7 for a metal's p."}, "notes": ["Our DFT code projects the states on free atoms' orbitals, made orthogonal by Löwdin's method, and our own script averages over energy, so counts and shares are approximate.", "A shell's centre is the mean energy of the middle 80% of its filled states, over all its element's atoms, and its marks are the means around their 10% and 90% points. Its count includes its share of the bonds, so a formally empty shell has one too.", "Energies are from the valence-band top, and states are counted down to −17 eV. A shell may have gaps between its marks, so its centre is a mean and needn't be a level. Weight in a distant band can pull a mark far out, and the centre too.", "The shares of the highest filled and the lowest empty state are means over any states that are degenerate with them. Those within 0.3 eV can differ, since a flatter band nearby can outweigh that state.", "The rest of the states lies in shells that aren't named, such as most elements' outer s, or in no orbital, as between the atoms. Most metals' empty p shells aren't projected on, so their neighbours' counts and shares take in part of that weight.", "These states are calculated without spin–orbit coupling, which would split Rb 4p, Se 4p and Sn 5p.", "The remaining notes are on the crystal's structure and ground state.", "The gap in r²SCAN+rVV10 is typically 20 to 30% too narrow, by our tests."], "values": {"filled_shells": {"Rb 4p": {"electrons_per_atom": 6.0, "centre_eV": -10.15, "lower_mark_eV": -10.3, "upper_mark_eV": -10.0}, "Sn 5s": {"electrons_per_atom": 1.2, "centre_eV": -7.55, "lower_mark_eV": -12.9, "upper_mark_eV": -5.9}, "Sn 5p": {"electrons_per_atom": 2.1, "centre_eV": null, "lower_mark_eV": null, "upper_mark_eV": -1.9}, "Ge 4s": {"electrons_per_atom": 1.3, "centre_eV": -8.98, "lower_mark_eV": -13.5, "upper_mark_eV": -6.7}, "Ge 4p": {"electrons_per_atom": 2.3, "centre_eV": null, "lower_mark_eV": null, "upper_mark_eV": -2.1}, "Se 4p": {"electrons_per_atom": 4.8, "centre_eV": -1.25, "lower_mark_eV": -4.1, "upper_mark_eV": -0.2}}, "shares_within_0.3_eV_of_the_valence_band_top_percent": {"Se 4p": 97, "the rest": 2}, "shares_within_0.3_eV_of_the_conduction_band_bottom_percent": {"Se 4p": 50, "Sn 5s": 16, "Ge 4s": 14, "Ge 4p": 4, "Sn 5p": 3, "the rest": 13}, "shares_of_the_highest_filled_state_percent": {"Se 4p": 98, "the rest": 2}, "shares_of_the_lowest_empty_state_percent": {"Se 4p": 44, "Ge 4s": 15, "Sn 5s": 15, "Ge 4p": 5, "Sn 5p": 4, "the rest": 17}}, "structure": {"cell": {"a": 7.112, "b": 7.728, "c": 8.898, "alpha": 73.6, "beta": 70.81, "gamma": 65.87}, "sites": [["Rb", "1a", 0, 0, 0], ["Rb", "1a", 0.1789, 0.3972, 0.2557], ["Rb", "1a", 0.4342, 0.745, 0.4446], ["Rb", "1a", 0.7364, 0.6592, 0.8147], ["Sn", "1a", 0.7192, 0.1441, 0.4416], ["Ge", "1a", 0.4486, 0.2613, 0.819], ["Se", "1a", 0.25, 0.5758, 0.8504], ["Se", "1a", 0.3448, 0.1653, 0.6249], ["Se", "1a", 0.4667, 0.0232, 0.0443], ["Se", "1a", 0.7047, 0.398, 0.1997], ["Se", "1a", 0.803, 0.2496, 0.6587], ["Se", "1a", 0.9297, 0.8066, 0.4078]], "relaxed_in": "r²SCAN+rVV10", "starting_structure": "a calculated one from the Open Quantum Materials Database"}, "ground_state": {"method": "r²SCAN+rVV10", "program": "our DFT code", "energy_above_hull_meV_per_atom": 2, "magnetic_order": "none"}, "notes_on_the_results": {"notes": ["Part of Sn 5p lies far down, among the s bands, which pull its lower mark down to −12.0 eV, and can pull its centre too, which comes out at −4.60 eV, so neither is given as a value.", "Part of Ge 4p lies far down, among the s bands, which pull its lower mark down to −12.0 eV, and can pull its centre too, which comes out at −4.97 eV, so neither is given as a value.", "The highest energy at which Rb 4p holds most of the states is −9.96 eV, and the next band begins 2.90 eV above that."]}, "run_times": {"this_property": ["Our DFT code, r²SCAN+rVV10 single point with density of states (12 atoms, 48 k-points, 504-point k-mesh for the density of states): 92 s on 16 vCPUs (AMD EPYC)."]}}